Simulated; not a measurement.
{"formula": "Sr2PdGa5", "space_group": "Cmcm", "property": "optical response and colour of a metal", "method": {"name": "r²SCAN", "program": "dft", "known_error": "In our tests on 21 metals, its reflectance near 633 nm missed the measured one by 4 percentage points in the median, but by 19 to 28 in copper, TiN and AuAl₂, and in an earlier test by 38 in VN."}, "notes": ["The spectrum is that of independent particles, without local fields or spin–orbit coupling. The free electrons' damping isn't calculated, but taken as 0.1 eV. The transitions between bands are smeared by 0.1 eV, and their lifetimes, which would smooth peaks and dips, are left out.", "A reflectance is a flat surface's at normal incidence, and the colour is that of its mirror reflection in daylight. They and ε are means over polarisations. The film is free-standing and has that mean ε, and the sunlight is AM1.5G. The sphere is far smaller than the wavelength, and a value for a range is a mean over photon energy. The dip is the lowest clear local minimum from 390 to 750 nm, and its place is only rough.", "The lowest plasmon is taken as the first energy at which ε₁ rises through zero with an ε₂ under 2, or under 5 if that zero is sharp. The strongest peak of energy loss can lie far higher. Over 8 eV ε₁ often grazes zero, so the plasmon can be many eV wide, and another zero could have counted. Its energy hasn't been tested against measurement."], "values": {"unscreened_plasma_energy_of_free_electrons_eV": 3.04, "least_unscreened_plasma_energy_over_polarisations_eV": 2.13, "polarisation_of_plasmon_and_onset": "along a", "lowest_plasmon_eV": 12.17, "interband_onset_eV": null, "reflectance_percent": {"450 nm": 57, "550 nm": 60, "633 nm": 58, "650 nm": 59}, "permittivity_at_633_nm": {"ε1": -2.1, "ε2": 22}, "dip_in_reflectance": {"wavelength_nm": 390, "reflectance_percent": 53}, "interband_ε2": {"0.5 eV": 72, "0.75 eV": 58, "1 eV": 41, "1.25 eV": 39, "1.5 eV": 32, "2 eV": 22, "3 eV": 13, "5 eV": 5.2}, "plasmonic_quality_−ε1/ε2_at_633_nm": 0.1, "colour_CIELAB": {"L*": 81, "a*": -2, "b*": 2, "C*": 3}, "sunlight_absorbed_by_an_opaque_piece_percent": 38, "daylight_through_a_10_nm_film_percent": 21, "width_of_hyperbolic_range_eV": 0.0, "absorption_of_a_small_sphere_in_water_um2_per_um3": {"400 to 700 nm": 16, "700 to 1350 nm": 4.3}, "mean_interband_ε2_from_800_to_2500_nm": 48}, "structure": {"cell": {"a": 4.396, "b": 17.127, "c": 9.246}, "sites": [["Sr", "4a", 0, 0, 0], ["Sr", "4c", 0, 0.1998, 0.25], ["Pd", "4c", 0, 0.5593, 0.25], ["Ga", "4c", 0, 0.412, 0.25], ["Ga", "8f", 0, 0.1869, 0.6092], ["Ga", "8f", 0, 0.3543, 0.5213]], "relaxed_in": "r²SCAN", "starting_structure": "a calculated one from the Alexandria database"}, "ground_state": {"method": "r²SCAN", "program": "dft", "energy_above_hull_meV_per_atom": 84, "magnetic_order": "none"}, "notes_on_the_results": {"notes": ["The free electrons' plasma energy is 3.04 eV (3.8 along a, 2.1 along b and 2.9 along c). The plasmon is given for light polarised along a, where the crystal conducts best. That polarisation's ε₁ first rises through zero at 0.92 eV, but with an ε₂ of 25 that is too damped to count as a plasmon. The lowest zero that is sharp, or has little loss, is the plasmon at 12.17 eV.", "For light polarised along a, the ε₂ of the transitions between bands is already over 1 at 0.3 eV, the lowest energy that is looked at, so no onset is given. A clear window, in which it stays under 1 just above the plasmon, is looked for only where the plasmon lies under 5 eV.", "At 633 nm, by axis, ε is 4.5 + 28i along a, −7.8 + 20i along b and −3.1 + 17i along c. Depending on the polarisation, it reflects 57% along a, 62% along b and 55% along c, a contrast of 7 points.", "The absorption of a small sphere of it in water has no strong, clear peak between 0.5 and 5 eV, but rises to 101 μm² per μm³ by 5 eV. The sphere's plasmon needs ε₁ near −3.5 and a small ε₂.", "From 0.3 eV, the lowest energy that is looked at, to 2.14 eV, ε₁ is negative for one polarisation and positive for another. But to count as hyperbolic it has to be larger in size than ε₂ in both, and no such range is 0.05 eV wide. Within that stretch it comes nearest at 0.44 eV, where ε is −47 + 46i along a, 49 + 62i along b and 41 + 117i along c."]}, "run_times": {"this_property": ["r²SCAN single point with independent-particle optics (16 atoms, 192 k-points, 96-point k-mesh for the optics, 233 bands, k·p interpolation between the k-points): 1.7 min on 16 vCPUs (Intel Xeon)."]}}